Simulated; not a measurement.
{"property": "migration barrier of a dopant or an impurity", "host": "HfO2", "host_structure": "polar orthorhombic", "guest": "Fe", "defect": "interstitial Fe", "charge": 0, "unpaired_electrons": 2, "choice_of_charge": "A rough first look in r²SCAN tried the charges +3, +2, +1 and 0. This one was taken as the lowest of those over part of the gap. It needn't be the stable one at a given Fermi level.", "definition": "The highest point of the lowest path that was found on which the guest can travel without end in at least one direction, counted from the defect's lowest form (a form is a relaxed local minimum), at a fixed charge and spin. As for diffusion in equilibrium, the path needn't pass through that form, though a guest that starts there has to get out of it first. The guest may take a host atom's site while that atom stays beside it (within 3.3 Å for the lowest form, unless the path has a lower one, and about 4.7 Å on the way, or 0.3 Å more in the larger cell). It leaves out the energy to form the defect, and any trapping at others.", "method": "Plane-wave PAW DFT in our DFT code, on the host's r²SCAN lattice, with the supercell fixed and all atoms free. Forms were relaxed from many starts and joined by climbing-image elastic bands, in r²SCAN at 420 eV, in 96 sites with one mean-value k-point. The search then went on from its low forms and hops in 288 sites with the Γ point. In all it took 297 relaxations and 225 bands in r²SCAN. r²SCAN's barrier is from single points on the deciding structures, at 520 eV with one mean-value k-point. HSE06's adds to each of those the change from r²SCAN to HSE06 in the 96-site cell, where both relaxed the forms and the bands. HSE06 had no search of its own. The number of unpaired electrons was held, and a path on which it changes could be lower. There is no zero-point, thermal, spin–orbit or added dispersion term.", "known_errors": "Against measured barriers of interstitials, r²SCAN missed 13 in covalent semiconductors, mostly silicon, by 0.11 eV on average (at worst 0.75 too low); 5 of H, Li and He in TiO₂, SnO₂ and In₂O₃ by 0.42 eV on average (at worst 1.15 too low); and 10 loosely measured ones, most in nitrides, by 0.43 eV on average (at worst 1.15 too low). HSE06 did about as well. None was of a halogen or in HfO₂, ZrO₂ or Al₂O₃, and a measured barrier can include trapping or be along a harder direction. The search can miss a lower form or path. A second one, with other random starts and twice the effort, moved 3 of 97 barriers by over 0.1 eV. VASP, on the same structures, came within 0.02 eV of 18 r²SCAN barriers of closed-shell defects in hosts with a gap, on average, and 0.11 at worst.", "migration_barrier_eV": {"r2SCAN": 1.57, "HSE06": 1.53}, "r2SCAN_barrier_is_for_travel": "along [0 0 1]", "directions": {"about": "These are r²SCAN's as relaxed, and those by extent count from form A. Directions and planes are in the conventional cell, and stand for their equivalents, which together may span more dimensions than one path does. All but the lowest had a lighter search, and so are upper bounds.", "r2SCAN_barriers_by_extent_of_travel_eV": {"along [0 0 1]": 1.57, "within the (0 1 0) plane": 1.82, "in all three dimensions": 3.13}}, "path": {"about": "Structures and energies here are r²SCAN's as relaxed, before the final single points, and energies count from form A. A letter stands for all of a form's copies by symmetry, and a hop may be taken either way. Up to five of the lowest forms are listed, with those on the path. Other atoms than those named may lie well off their sites.", "forms": {"A": {"r2SCAN_energy_eV": 0.0, "is": "Fe between the sites. Nearest to the guest are 5 O at 1.94 to 2.15 Å."}, "B": {"r2SCAN_energy_eV": 0.77, "is": "Fe between the sites. Nearest to the guest are 5 O at 1.95 to 2.19 Å."}, "C": {"r2SCAN_energy_eV": 0.98, "is": "Fe between the sites. Nearest to the guest are 5 O at 2.00 to 2.25 Å and 1 Hf at 2.38 Å."}, "D": {"r2SCAN_energy_eV": 1.39, "is": "Fe between the sites. Nearest to the guest are 3 O at 1.83 to 2.04 Å and 1 O at 2.26 Å."}}, "hops": [{"hop": 1, "between": ["A", "A"], "largest_moves": "Fe by 2.9 Å", "r2SCAN_energies_along_it_eV": [0.0, 0.19, 0.71, 1.37, 1.57, 1.34, 0.94, 0.24, 0.0], "is_the_highest": true, "its_moments_or_occupations_change_on_the_way": true}], "a_sequence_of_hops_that_repeats": [1], "at_the_highest_saddle": "Nearest to the guest are 3 O at 1.89 to 2.02 Å, 1 O at 2.22 Å and 1 Hf at 2.35 Å.", "in_HSE06": "Its value is from another path than this one, which comes close in r²SCAN."}, "other_spins_with_energies_over_this_lowest_form": [{"unpaired_electrons": 0, "is_a_closed_shell": true, "lowest_form_eV": {"r2SCAN": 0.01, "HSE06": 0.1}, "top_of_its_path_eV": {"r2SCAN": 2.67, "HSE06": 2.64}}], "r2SCAN_as_relaxed_by_sites_in_the_supercell_eV": {"96": 1.54, "288": 1.57, "96, for the larger cell's form and saddle": 1.53}, "structures": {"about": "The cells are the host's r²SCAN ones. The atoms are those within 4.5 Å of the guest, in Å from it, as r²SCAN relaxed them. The saddle needn't lie beside the lowest form.", "space_group": "Pca2_1 (29)", "conventional_cell_ang": [[5.246, 0.0, 0.0], [0.0, 5.03, 0.0], [0.0, 0.0, 5.059]], "supercell_ang": [[10.493, 0.0, 10.118], [10.493, 0.0, -10.118], [0.0, 15.091, -10.118]], "lowest_form": ["Fe 0.00 0.00 0.00", "O 1.40 0.76 -1.11", "O -0.90 -1.44 1.06", "O -1.37 1.30 -0.89", "O -0.14 1.32 1.66", "O -0.64 -1.41 -1.49", "Hf -2.39 -0.42 -0.17", "Hf 0.43 2.42 -0.20", "Hf 0.78 -0.41 2.39", "O 1.80 -1.80 1.07", "Hf 0.39 -2.80 -0.19", "Hf 0.77 -0.41 -2.79", "O 1.98 -1.73 -1.47", "O 2.52 0.59 1.63", "Hf 3.04 -0.40 -0.19", "O -2.80 0.59 1.64", "O -0.15 1.28 -3.46", "Hf -1.89 2.29 2.32", "O 1.81 3.29 1.08", "O -0.66 -1.39 3.60", "O -0.83 3.69 1.06", "Hf -1.88 2.27 -2.73", "O -0.67 3.69 -1.49", "O -3.32 -1.81 -1.48", "Hf -1.91 -2.76 2.35", "O -0.14 -3.76 1.62", "O -3.53 -1.78 1.09", "O -1.36 -3.76 -0.92", "O 2.00 3.34 -1.47", "O -4.03 0.62 -0.95", "O 3.92 1.29 -0.91", "Hf -1.89 -2.74 -2.74", "O -0.84 -1.39 -4.02", "O 2.50 0.60 -3.51", "O 1.29 0.61 4.19", "O -2.77 0.59 -3.44", "O 1.99 -1.77 3.61"], "highest_saddle": ["Fe 0.00 0.00 0.00", "O 1.00 -1.36 0.84", "O -0.27 1.90 -0.25", "O -1.93 -0.32 0.52", "O -0.51 -0.96 -1.93", "Hf -1.59 0.80 -1.52", "Hf 1.86 0.58 1.41", "Hf -1.01 -2.06 1.24", "Hf 1.28 -2.06 -1.29", "O 2.09 -0.31 -2.00", "O 0.23 1.65 2.39", "O 0.14 1.68 -2.66", "O -0.51 -1.03 3.06", "O 2.61 2.04 -0.02", "O -2.76 2.01 -0.12", "O 0.02 -3.42 -0.07", "Hf -1.08 3.07 1.21", "O 3.44 -0.35 0.49", "Hf 1.21 3.02 -1.31", "O -3.23 -0.30 -2.11", "O 2.17 -0.32 3.23", "Hf -3.70 0.68 1.20", "O -2.62 -2.99 -0.06", "O -2.44 2.05 2.44", "Hf -1.38 0.68 3.71", "O 2.70 -3.04 -0.08", "O 0.70 4.05 0.49", "Hf 3.86 0.69 -1.33", "Hf 1.57 0.70 -3.85", "O 0.19 -3.34 -2.58", "O 0.16 -3.46 2.50", "O 2.79 2.05 -2.58", "O -2.55 2.21 -2.70", "O 2.90 2.05 2.55", "O -3.15 -0.30 3.04", "Hf -1.04 -1.97 -3.82", "Hf 1.22 -2.05 3.74"]}, "warnings_in_any_run_including_those_set_aside": {"cutoff_below_recommended": "The cutoff of 420 eV is below the recommended 500 eV.", "changed_orbitals": "An atom's p, d or f electrons moved to other orbitals or atoms between two SCF runs.", "neb_electronic_states": "The barrier may be based on energies from two different electronic states.", "neb_end_point": "The last end point is at least 1.845 eV higher than another geometry on the same side of the energy maximum, so the barrier from this end point is underestimated.", "barrier_in_doubt": "The path is highest at an end point, so it has no barrier, to the accuracy of force_tolerance.", "changed_spin": "The magnetic moment of an atom or the cell changed by 0.8 Bohr magnetons between two SCF runs.", "lost_moment": "An atom or the cell lost its initial magnetic moment."}, "run_times": ["a first look at one charge, with several r²SCAN relaxations side by side, in our DFT code (97 atoms): 1,131 s on 16 vCPUs (AMD EPYC).", "a stretch of the search, which is many r²SCAN relaxations and elastic bands, in our DFT code, 22 runs (97 to 289 atoms): 699 to 9,051 s each on 16 vCPUs (AMD EPYC).", "r²SCAN single point, in our DFT code, 6 runs (97 atoms): 23 to 62 s each on 16 vCPUs (AMD EPYC).", "r²SCAN single point, at the higher cutoff and on the finer mesh, in our DFT code, 6 runs (289 atoms): 227 to 773 s each on 16 vCPUs (AMD EPYC).", "relaxations in r²SCAN and then in HSE06, in our DFT code, 2 runs (97 atoms): 159 to 446 s each on 16 vCPUs (AMD EPYC).", "elastic bands in r²SCAN and then in HSE06, with their ends' relaxations, in our DFT code, 4 runs (97 atoms): 2,204 to 3,259 s each on 16 vCPUs (AMD EPYC).", "HSE06 single point, in our DFT code, 2 runs (97 atoms): 167 to 336 s each on 16 vCPUs (AMD EPYC).", "r²SCAN single points that test a closed shell against spin-polarised states, in our DFT code (289 atoms): 1,192 s on 16 vCPUs (AMD EPYC).", "r²SCAN and HSE06 single points that test a closed shell against spin-polarised states, in our DFT code, 2 runs (97 atoms): 1,081 to 1,358 s each on 16 vCPUs (AMD EPYC).", "a stretch of the search, which is many r²SCAN relaxations and elastic bands, in our DFT code, 2 runs (289 atoms): 5,713 to 6,151 s each on 32 vCPUs (AMD EPYC).", "elastic bands in r²SCAN and then in HSE06, with their ends' relaxations, in our DFT code, 2 runs (97 atoms): 2,587 to 2,747 s each on 32 vCPUs (AMD EPYC)."]}